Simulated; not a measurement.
{"formula": "Mg6Rh2Cu", "space_group": "P4_2/mnm", "property": "relaxed structure and formation energy", "method": {"name": "r²SCAN", "program": "dft", "known_error": "On alloys and other crystals with few anions or none in our tests, it missed measured formation enthalpies by 0.05 eV per atom and volumes by 1.5% on average. Its competing phases and elements may have used any of our builds. Put on one zero, their energies agreed within 0.13 meV per atom in nine of ten, but about one magnetic run in fifty ended in another state."}, "notes": ["A learned potential took the relaxation's first steps, and DFT finished it. No distortion of lower symmetry was looked for, except any that an order of spins or orbitals brings, so the crystal may be unstable against one.", "The hull is built from a list of measured and predicted phases of these elements, in the same method. Most of those were relaxed by a learned potential and then loosely by DFT, which in a few left the potential's cell as it was.", "In our tests the cohesive energies of 22 transition metals missed by 0.4 eV per atom on average, and a compound carries its elements' errors in proportion.", "The states at the Fermi level are averaged over about 0.1 eV.", "A label such as Mg1 counts that element's sites, in the structure's order.", "The formation energy is relative to hcp Mg, fcc Rh and fcc Cu.", "Our list of phases has no other structure of this formula, so none was compared."], "structure": {"cell": {"a": 8.362, "c": 4.313}, "sites": [["Mg", "4f", 0.3698, 0.3698, 0], ["Mg", "8i", 0.0269, 0.3121, 0], ["Rh", "4g", 0.3055, 0.6945, 0], ["Cu", "2a", 0, 0, 0]], "relaxed_in": "r²SCAN", "before_relaxation": {"source": "a calculated one from the Alexandria database", "space_group": "P4_2/mnm", "cell": {"a": 8.459, "c": 4.318}, "sites": [["Mg", "4f", 0.3684, 0.3684, 0], ["Mg", "8i", 0.0254, 0.3126, 0], ["Rh", "4g", 0.3058, 0.6942, 0], ["Cu", "2a", 0, 0, 0]]}}, "values": {"formation_energy_eV_per_atom": -0.285, "energy_above_hull_meV_per_atom": 45, "cohesive_energy_eV_per_atom": 3.07, "band_gap_eV": 0.0, "states_at_fermi_level_per_eV_per_atom": 0.41, "unenhanced_sommerfeld_coefficient_mJ_per_K2_per_mol_of_atoms": 0.96, "density_g_per_cm3": 4.57, "volume_Å3_per_atom": 16.75, "magnetic_order": "none", "dimensions_of_bonding": 3, "is_polar": false, "nearest_neighbours_Å": {"Mg–Cu": 2.62, "Mg–Rh": 2.75}, "neighbours": {"Mg1": "2 Cu at 2.65 Å, 4 Rh (2 at 2.77 and 2 at 2.99 Å) and 7 Mg (2 at 2.91, 4 at 2.95 and 1 at 3.08 Å)", "Mg2": "1 Cu at 2.62 Å, 3 Rh (2 at 2.75 and 1 at 2.78 Å) and 8 Mg at 2.91 to 3.17 Å", "Rh": "10 Mg at 2.75 to 2.99 Å and 2 Cu at 3.15 Å", "Cu": "8 Mg (4 at 2.62 and 4 at 2.65 Å) and 4 Rh at 3.15 Å"}, "lowest_mixture_of_other_formulas": [{"formula": "Mg4RhCu", "space_group": "I422", "share_of_atoms": 0.667, "formation_energy_eV_per_atom": -0.281, "structure_is_by_analogy": true}, {"formula": "Mg2Rh", "space_group": "I4/mmm", "share_of_atoms": 0.333, "formation_energy_eV_per_atom": -0.429, "structure_is_from": "the Materials Project"}], "energy_above_that_mixture_meV_per_atom": 45}, "notes_on_the_results": {"notes": ["No lower state came from starting with parallel or opposed spins."]}, "run_times": {"relaxation_and_ground_state": ["The learned potential PET-MAD, first guess at the structure, which DFT may not use (18 atoms): 12 s on 4 vCPUs (AMD EPYC).", "r²SCAN single point, 7 runs (18 atoms): from 15 s (108 k-points, light settings) to 39 s (108 k-points, spin-polarised, light settings) on 4 vCPUs (Intel Xeon), summing to 3.0 min.", "r²SCAN single point, 5 runs (spin-polarised, light settings): from 12 s (18 atoms, 108 k-points) to 46 s (36 atoms, 54 k-points) on 16 vCPUs (Intel Xeon), summing to 2.5 min.", "r²SCAN relaxation (18 atoms, 160 k-points, 5 steps): 17 s on 16 vCPUs (Intel Xeon).", "r²SCAN single point with band energies (18 atoms, 160 k-points, bands at 84 k-points): 16 s on 16 vCPUs (Intel Xeon).", "Together these used 62 vCPU-minutes."]}}